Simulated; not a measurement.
{"formula": "Zr11VO24", "space_group": "P1", "property": "surface energy and band edges", "of": {"face": "(0 2 -1)", "terminations": ["3 O, with 6 O at 0.41 Å beneath it as cut", "O, with 2 O at 0.23 Å beneath it as cut"]}, "method": {"name": "r²SCAN+U (U = 1 eV on V) on a slab, with HSE06 for the band edges that are marked so", "program": "dft"}, "notes": ["The cut breaks 11.9 Zr–O (2.02 to 2.31 Å) and 1.5 V–O (1.74 to 2.32 Å) bonds per nm², for the two new faces together.", "The slab's two sides differ, so its energy and stress are their means, and any pair of numbers is in the order of the terminations.", "The slab is bare and stoichiometric. A learned potential (PET-OMat) chose its cut and starting positions, from which r²SCAN+U relaxed it, with its middle held.", "The remaining notes are on the crystal's structure and ground state.", "r²SCAN+U can choose the wrong magnetic order, or give one to a crystal that really has none.", "A U can give moments to a compound with one d electron that really has none, as it does the metal SrVO₃, and VO₂, whose ions really pair."], "caution": "Some of these results are doubtful; see the notes after them.", "values": {"mean_surface_energy_J_per_m2": null, "ionisation_energy_eV": null, "electron_affinity_eV": null}, "structure": {"cell": {"a": 6.835, "b": 7.241, "c": 9.508, "alpha": 93.46, "beta": 91.55, "gamma": 115.98}, "sites": [["Zr", "1a", 0, 0, 0], ["Zr", "1a", 0.018, 0.5414, 0.9569], ["Zr", "1a", 0.1313, 0.7771, 0.6467], ["Zr", "1a", 0.1634, 0.3158, 0.598], ["Zr", "1a", 0.3201, 0.6625, 0.3342], ["Zr", "1a", 0.3582, 0.2035, 0.291], ["Zr", "1a", 0.4669, 0.429, 0.975], ["Zr", "1a", 0.6535, 0.3269, 0.6701], ["Zr", "1a", 0.6869, 0.8703, 0.6254], ["Zr", "1a", 0.7953, 0.1084, 0.3061], ["Zr", "1a", 0.8327, 0.6515, 0.2664], ["V", "1a", 0.5311, 0.975, 0.9338], ["O", "1a", 0.0234, 0.4744, 0.7224], ["O", "1a", 0.0295, 0.9896, 0.2237], ["O", "1a", 0.0412, 0.0131, 0.6278], ["O", "1a", 0.065, 0.7137, 0.429], ["O", "1a", 0.0928, 0.6071, 0.1691], ["O", "1a", 0.1229, 0.3113, 0.9755], ["O", "1a", 0.1239, 0.3274, 0.3747], ["O", "1a", 0.0898, 0.8176, 0.8684], ["O", "1a", 0.3631, 0.1315, 0.0457], ["O", "1a", 0.3614, 0.6555, 0.5593], ["O", "1a", 0.3997, 0.3849, 0.7626], ["O", "1a", 0.3912, 0.7131, 0.9545], ["O", "1a", 0.4203, 0.2634, 0.5043], ["O", "1a", 0.445, 0.9673, 0.3042], ["O", "1a", 0.4578, 0.9927, 0.7202], ["O", "1a", 0.4576, 0.4971, 0.2078], ["O", "1a", 0.6901, 0.8108, 0.3881], ["O", "1a", 0.6991, 0.3216, 0.8944], ["O", "1a", 0.7341, 0.0522, 0.09], ["O", "1a", 0.7111, 0.3469, 0.2924], ["O", "1a", 0.7621, 0.9533, 0.84], ["O", "1a", 0.7719, 0.632, 0.6382], ["O", "1a", 0.7868, 0.6613, 0.0436], ["O", "1a", 0.7894, 0.1651, 0.5418]], "relaxed_in": "r²SCAN+U (U = 1 eV on V)", "starting_structure": "a calculated one from the Materials Project", "slab": {"atoms": 216, "thickness_A": 18.9, "surface_cell": {"a": 6.84, "b": 19.84, "gamma": 99.1}}}, "ground_state": {"method": "r²SCAN+U", "program": "dft", "energy_above_hull_meV_per_atom": 21, "magnetic_order": "ferromagnetic", "kind_of_order_is_decided_in_this_method": false}, "notes_on_the_results": {"notes": ["Those differ slightly, which adds to the error of any difference between the runs, and can by itself fail a check.", "The slab, or the cell that it's set against, may not have kept the crystal's state of spins and orbitals, since the slab has under a quarter of that cell's gap. So its figures are unreliable, and none is given as a value.", "In the slab's middle, the orbitals that have a U started from the crystal's own filling. Near its faces they went on from a thinner slab's, which had started from that too. The free atoms were slightly shaken. Some or all of the outer V ions ended in another filling than the crystal's. The outer ions' other fillings weren't searched, and one may lie lower.", "The remaining notes are on the crystal's structure and ground state.", "The magnetic order is undecided, since the lowest states are too close to rank with confidence."], "on_the_method": {"known_error": "None applies, since it gives no value."}}, "run_times": {"this_property": ["The learned potential PET-OMat, first guess at the structure, which DFT may not use (36 atoms): 13 s on 4 vCPUs (AMD EPYC).", "The learned potential PET-OMat, screening and relaxations of candidate slabs, 12 runs: from 7 s (at most 96 atoms) to 6.0 min (at most 200 atoms, 12 faces) on 16 vCPUs, summing to 24 min.", "r²SCAN+U single point, 21 runs (spin-polarised): from 26 s (36 atoms, 3×3×3 k-mesh) to 23 min (216 atoms, 6 k-points, cell with vacuum) on 16 vCPUs (AMD EPYC), summing to 2.3 h.", "r²SCAN+U single point, 5 runs (spin-polarised, cell with vacuum): from 24 min (180 atoms, 32 k-points) to 57 min (180 atoms, 30 k-points) on 32 vCPUs, summing to 3.0 h.", "r²SCAN+U relaxation in a fixed cell, 3 runs (spin-polarised): from 84 s (36 atoms, 48 k-points, 6 steps) to 6.2 min (144 atoms, 3 k-points, cell with vacuum, 7 steps) on 16 vCPUs (AMD EPYC), summing to 11 min.", "r²SCAN+U relaxation in a fixed cell (216 atoms, 8 k-points, spin-polarised, cell with vacuum, 7 steps): 25 min on 32 vCPUs (AMD EPYC).", "r²SCAN+U single point with band energies, 2 runs (spin-polarised): 22 s (36 atoms, 18 k-points, bands at 1 k-point) and 19 min (216 atoms, 10 k-points, bands at 11 k-points, cell with vacuum) on 16 vCPUs (AMD EPYC).", "HSE06 single point with band energies (36 atoms, 18 k-points, bands at 2 k-points, spin-polarised): 3.2 min on 16 vCPUs (AMD EPYC).", "HSE06 single point (144 atoms, 3 k-points, spin-polarised, cell with vacuum): 5.4 h on 32 vCPUs (Intel Xeon).", "r²SCAN+U single point, with its SCF unconverged (180 atoms, 6 k-points, spin-polarised, cell with vacuum): 63 min on 32 vCPUs (AMD EPYC).", "r²SCAN+U single point (180 atoms, 6 k-points, spin-polarised, cell with vacuum): 9.3 h on 32 vCPUs (Intel Xeon).", "Together these used 666 vCPU-hours.", "These runs were for 7 cuts of its faces together."]}}